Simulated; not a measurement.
{"property": "core-level binding energies and their shifts (XPS)", "surface": "β-Si₃N₄(0001) with 6.0 NH₂ and 6.0 NH per nm²", "species": "What this step leaves on the surface.", "step": "First ligand exchange, on β-Si₃N₄(0001) with 6.0 NH₂ and 6.0 NH per nm²: SbCl₃ binds at N–H and loses Cl as HCl", "equation": "N–H* + SbCl₃ → N–SbCl₂* + HCl", "notation": "A star marks what is bound to the surface.", "molecules": ["SbCl₃, antimony trichloride", "HCl, hydrogen chloride"], "structure_from": "r²SCAN+rVV10 in our DFT code relaxed it, after a search with a learned potential. In that functional the step's energy is +0.21 eV, where a negative one is downhill. That doesn't show that the step occurs, and the product may have lower forms.", "series": ["Core levels after a step on several surfaces: SbCl₃ binds at X–H and loses Cl as HCl, changing the surface", "Core levels after a step on β-Si₃N₄(0001) with 6.0 NH₂ and 6.0 NH per nm²: MCl₃ binds at N–H and loses Cl as HCl, changing the central atom M", "Core levels after a step on β-Si₃N₄(0001) with 6.0 NH₂ and 6.0 NH per nm²: SbL₃ binds at N–H and loses L as HL, changing the ligand L"], "slab": "The slab was cut from the bulk crystal, with five atomic planes. Its lowest layers are held at the bulk's places, and their cut bonds are capped with H. Its top was annealed with the learned potential PET-MAD-S 1.6, and r²SCAN+rVV10 then chose among several forms. Here its cell has 45 Si, 69 N, 44 H, Sb and 2 Cl in all, on 1.50 nm², which makes 0.67 of the added species per nm². The crystal's own narrow channels run straight through the slab, to its held back.", "definition": "A binding energy is the energy that takes one electron out of that atom's core shell, with the other electrons relaxed and the nuclei held, as in the main line of an X-ray photoelectron spectrum (XPS). It counts from the clean face's vacuum level, with the substrate's own lines held where they are on the clean face, as spectra are aligned in practice. A measured spectrum counts from the sample's Fermi level, and so lies several eV lower, so it's the distances between the lines here, the substrate's included, that compare with one. A shift is this line less the other, so that a positive one is a higher binding energy. Its initial-state part is the change in the depth of the shell's Kohn–Sham level without a hole, and its final-state part is the rest, which is negative where the hole is better screened. Satellites, multiplets and vibrations are left out.", "method": "Plane-wave PAW DFT in VASP 6.6.1, in r²SCAN, HSE06 and PBEsol, all on that one structure, with a cutoff of 450 eV, real-space projectors, Gaussian smearing of 0.05 eV, the Γ point, and the Coulomb kernel cut off across the vacuum. The PAW files are Si_GW, N_GW, H, Sb_d_GW and Cl_GW. Each energy is the difference of two self-consistent total energies, with and without the hole (ΔSCF). The hole is spherical and has no spin, and the rest of the core is frozen. The runs have no spin. The electron leaves the slab. Our own classical correction turns the thin slab, with a hole in every cell, into a thick solid with one hole. It treats the hole as a charge in a layered dielectric (after Komsa and Pasquarello, Phys. Rev. Lett. 110, 095505, 2013), whose permittivity is the slab's own answer to a field in r²SCAN. With a hole the bands' fillings are held, with few or no empty bands, so VASP's warnings of too few bands and of their order are expected. The energy is minimised until a step gains under 3 meV, or for at most 16 steps (twice, if those still gain over 30), in PBEsol from the ground state's orbitals, and then in each other functional from the last one's. That aims at the state which grows out of the ground state, though where the hole pulls an empty level down, electrons can drift into it. Charges are Bader's, from critic2, and count the hole's own. They're only a rough guide to a shift, since a hole makes its atom's basin swell, and the border between two atoms of one element moves easily. So a species' gain of Bader electrons overstates what the hole draws from the slab, most of all where its atom is bonded to the surface. A bond here is a distance within about 0.4 Å of the sum of two covalent radii.", "scale": "The calculation gives only differences, so each functional is made to match one measured line of each element, which no shift depends on: Sb 3d5/2 at 528.2 eV from the Fermi level in antimony (as given by the X-Ray Data Booklet), with HSE06 made to match r²SCAN on SbH3 gas instead; Cl 2p3/2 at 207.39 eV in HCl gas (as given by Beach, 1985); N 1s at 405.52 eV in NH3 gas (as given by Jana and Herbert, 2023); Si 2p3/2 at 107.1 eV in SiH4 gas (our estimate from the 107.3 eV that Ozaki et al., 2016 give for Si 2p, which we take for the doublet's centre). ", "known_errors": "Our lab check was on OH, water and small molecules on oxides, half of them on TiO₂. r²SCAN missed 14 measured shifts between two lines of one element in one sample by 0.30 eV on average, or 11% of their mean size (HSE06 by 0.31 eV and PBEsol by 0.29 eV), and by 1.1 at most, and had the right sign in 14 of the 14 of 0.2 eV or more. It missed 4 distances between lines of unlike elements by 0.34 eV on average, or 0.16% (HSE06 by 0.26 eV and PBEsol by 0.53 eV), and by 0.5 at most. That met our own marks. It had no case like this one, with such a species on this sort of substrate, so these values' errors may be larger. The scale of Sb is set in a metallic crystal, and carries over to other materials less well. On such scales r²SCAN's binding energies of gases were off from measurements by -0.1 to +0.1 eV for Sn, -1.2 to -0.3 eV for Ti, -1.1 to -0.3 eV for Cr, +0.3 to +0.4 eV for Fe and +0.2 to +0.9 eV for Co (at most 0.3%), and no other element was tested. A distance between such a line and another element's has that error too, and shifts between like compounds should be surer. On the molecules by which we chose the PAW files, r²SCAN's shifts differed on average from those of all-electron PySCF, whose whole core relaxes, by 0.01 eV for Sb (0%; 3 molecules; 0.03 eV in the final-state part alone), 0.09 eV for Cl (3%; 7 molecules; 0.03 eV in the final-state part alone), 0.04 eV for N (1%; 8 molecules; 0.02 eV in the final-state part alone) and 0.18 eV for Si (7%; 6 molecules; 0.11 eV in the final-state part alone). In tests on a few insulators and semiconductors, a line moved by 0.03 eV on average and 0.16 at most with the holes twice as far apart, at the same coverage (21 holes, in PBEsol); by 0.03 eV on average and 0.10 at most with a thicker slab (9 holes, in PBEsol); by 0.01 eV on average and 0.08 at most with a finer k-mesh (15 holes, in PBEsol); by 0.03 eV on average and 0.13 at most with a cutoff of 600 eV and exact projectors (9 holes, in r²SCAN). Between our thin slabs of one compound, the distance of the substrate's own lines from each other varies by up to about 0.4 eV (0.7 in SrTiO₃). No shift of a surface species from a free molecule was checked against measurements, and such a one also has the error of the face's vacuum level. The lines are for this coverage, and include the field of the species in the other cells. In three PBEsol tests outside metals, a quarter of the coverage moved a line by 0.14 to 0.37 eV, or 14 to 27% of the species' change to the vacuum level. A line also depends on its structure: bonds 0.02 Å shorter moved one molecule's Hf 4f by 0.22 eV.", "substrate": {"about": "Its own lines are of a hole on one atom near the clean slab's middle, which is only 4 Å under its outermost atoms, moved by their initial-state shifts to the mean of that element's atoms there.", "binding_energy_eV": {"Si 2p3/2": {"r²SCAN": 104.67, "HSE06": 104.68, "PBEsol": 104.55}, "N 1s": {"r²SCAN": 400.42, "HSE06": 400.44, "PBEsol": 400.55}}, "standard_deviation_of_those_atoms'_levels_in_r²SCAN_eV": {"Si": 0.05, "N": 0.1}, "electronic_permittivity_in_the_slab's_middle_in_r²SCAN": 4.1, "change_of_the_vacuum_level_from_the_clean_face's_in_r²SCAN_eV": 0.7}, "lines": [{"line": "Sb 3d5/2", "atom": "Sb1", "which_is": "Sb in Cl2Sb, bonded to 2 Cl, and to N of the surface", "atoms_like_it_with_itself": 1, "bond_lengths_ang": {"Cl": [2.37, 2.41], "surface N": [1.97]}, "height_over_the_clean_face's_outermost_heavy_atom_ang": 1.7, "doubt": "Its energy was slow to settle, probably as electrons drifted into a level that the hole pulls down. So every functional's value may include some or all of that transfer, and a measured line may be split, or lie higher. ", "binding_energy_eV": {"r²SCAN": 534.76, "HSE06": 534.92, "PBEsol": 534.68}, "in_r²SCAN": {"bader_charge_without_and_with_the_hole_e": [1.59, 1.79], "species'_gain_of_bader_electrons_with_the_hole": 0.39, "correction_for_the_hole's_images_already_included_eV": 2.31}}, {"line": "Cl 2p3/2", "atom": "Cl2", "which_is": "Cl in Cl2Sb, bonded to Sb", "atoms_like_it_with_itself": 2, "bond_lengths_ang": {"Sb": [2.41]}, "height_over_the_clean_face's_outermost_heavy_atom_ang": 2.5, "doubt": "Its energy was slow to settle, probably as electrons drifted into a level that the hole pulls down. So every functional's value may include some or all of that transfer, and a measured line may be split, or lie higher. ", "binding_energy_eV": {"r²SCAN": 203.2, "HSE06": 203.2, "PBEsol": 203.22}, "in_r²SCAN": {"bader_charge_without_and_with_the_hole_e": [-0.59, 0.07], "species'_gain_of_bader_electrons_with_the_hole": 0.23, "range_of_the_like_atoms'_initial-state_shifts_from_this_one_eV": [0.0, 0.16], "correction_for_the_hole's_images_already_included_eV": 2.38}}, {"line": "N 1s", "atom": "N3", "which_is": "surface N bonded to H and Si, and to Sb of the species", "atoms_like_it_with_itself": 1, "bond_lengths_ang": {"H": [1.02], "Si": [1.73], "species Sb": [1.97]}, "hydrogen_bonds": ["accepted from N, 2.39 Å from the H", "donated to N, 2.09 Å from the H"], "height_over_the_clean_face's_outermost_heavy_atom_ang": 0.0, "doubt": "Its energy was slow to settle, probably as electrons drifted into a level that the hole pulls down. So every functional's value may include some or all of that transfer, and a measured line may be split, or lie higher. ", "binding_energy_eV": {"r²SCAN": 401.55, "HSE06": 401.58, "PBEsol": 401.65}, "shifts": [{"from": "the substrate's own line", "eV": {"r²SCAN": 1.13, "HSE06": 1.14, "PBEsol": 1.1}, "initial-state_part_in_r²SCAN_eV": 1.14, "final-state_part_in_r²SCAN_eV": -0.01}], "in_r²SCAN": {"bader_charge_without_and_with_the_hole_e": [-1.74, -1.47], "correction_for_the_hole's_images_already_included_eV": 2.2}}], "agreement_of_the_functionals": {"shifts_whose_sign_they_agree_on": 1, "shifts_whose_sign_they_disagree_on": 0, "their_mean_span": "0.04 eV, or 3% of the shifts' mean size"}, "clean_face's_top_atoms'_binding_energies_in_r²SCAN_eV": ["N bonded to 2 H and Si, 0.0 Å deep: 402.16", "N bonded to H and 2 Si, 1.5 Å deep: 400.95", "N bonded to 3 Si, 1.2 Å deep: 400.59", "N bonded to 3 Si, 2.9 Å deep: 400.64"], "structure": {"about": "In Å, with z along the outward normal. The atoms with lines are numbered, and the rest of the species and the slab's nearest atoms follow.", "cell_ang": [[13.158, 0.0, 0.0], [-6.579, 11.395, 0.0], [0.0, 0.0, 22.0]], "atoms": ["Sb1 0.00 0.00 0.00", "Cl2 -2.27 0.34 0.73", "N3 -0.33 -0.83 -1.76", "Cl 0.29 -2.10 1.07", "H -0.57 -1.81 -1.76", "Si -0.82 0.06 -3.17", "H 1.88 -0.34 -2.54", "N -0.15 1.64 -2.94", "H 0.61 -3.31 -2.57", "H -1.88 2.57 -0.88", "N -0.16 -3.23 -3.24", "N -2.50 0.26 -3.24", "N -0.39 -0.78 -4.62", "H -3.63 -0.82 -1.54", "H 1.53 2.59 -0.88", "N 2.22 0.31 -3.24", "H -2.86 0.91 -2.54", "Si 0.33 -2.35 -4.62", "Si 1.55 1.88 -3.14"]}, "run_times": ["the ground state of a slab in VASP, in PBEsol and then r²SCAN and then HSE06, with its answer to a field (161 atoms): 3,090 s on 16 vCPUs (Intel Xeon).", "a core hole of a slab in VASP, in PBEsol and then r²SCAN and then HSE06, 3 runs (161 atoms): 1,487 to 1,682 s each on 16 vCPUs (Intel Xeon)."]}